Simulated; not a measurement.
{"formula": "BaSrTiS4", "space_group": "P2_1/m", "property": "lattice thermal conductivity", "of": {"temperature_K": 300}, "method": {"name": "harmonic phonons by finite displacements in r²SCAN+rVV10", "program": "Our DFT code for the forces and phonopy 4.13 for the interpolation, with our own scripts for the force constants and sums", "known_error": "In our tests of r²SCAN, 11 of 136 crystals with a measured structure had an imaginary mode, and in 7 crystals whose lowest mode was at 20i to 73i cm⁻¹, VASP's lay within 9 cm⁻¹ of it."}, "notes": ["Wavevectors q are in the reciprocal axes of the conventional cell.", "The remaining notes are on the crystal's structure and ground state.", "The gap in r²SCAN+rVV10 is typically 20 to 30% too narrow, by our tests."], "values": {"conductivity_W_per_m_K": null}, "structure": {"cell": {"a": 6.799, "b": 6.709, "c": 8.652, "beta": 108.51}, "sites": [["Ba", "2e", 0.2219, 0.25, 0.4296], ["Sr", "2e", 0.2805, 0.25, 0.9515], ["Ti", "2e", 0.7203, 0.25, 0.8062], ["S", "2e", 0.902, 0.25, 0.0715], ["S", "2e", 0.9188, 0.25, 0.6399], ["S", "4f", 0.503, 0.0059, 0.2508]], "relaxed_in": "r²SCAN+rVV10", "starting_structure": "a calculated one from the Alexandria database"}, "ground_state": {"method": "r²SCAN+rVV10", "program": "our DFT code", "energy_above_hull_meV_per_atom": 20, "magnetic_order": "none"}, "notes_on_the_results": {"notes": ["No conductivity was calculated, since the Boltzmann equation needs every phonon to be real.", "There are imaginary modes at 3 of the 8 wavevectors that were calculated. The lowest calculated mode is 20i cm⁻¹ at q = (1/2, 0, 0). It has 71% of its kinetic energy on S and 15% on Sr, and moves the atoms mostly along b. S moves furthest. So the crystal would probably distort at 0 K, unless zero-point motion prevents it. Heat can make such a structure stable, which harmonic phonons can't show."]}, "run_times": {"this_property": ["Our DFT code, r²SCAN+rVV10 single point (14 atoms, 48 k-points): 28 s on 4 vCPUs (AMD EPYC).", "Our DFT code, r²SCAN+rVV10 single point, 109 runs: from 8 s (14 atoms, 48 k-points) to 27 s (28 atoms, 24 k-points) on 16 vCPUs, summing to 34 min.", "Our DFT code, r²SCAN DFPT permittivity and Born charges with their ground state (14 atoms, 48 k-points, further k-points of its own for the field's response): 29 s on 16 vCPUs (AMD EPYC).", "phonopy, phonon spectrum and thermal properties from given force constants (14 atoms): 4 s on 4 vCPUs (AMD EPYC).", "phonopy, phonon density of states from given force constants (14 atoms): 2 s on 4 vCPUs (AMD EPYC).", "Together these used 9.3 vCPU-hours."]}}